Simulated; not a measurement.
{"title": "HF breaking the Si–O back bond of (*O)₂Si(OH)₂, with a neighbouring group of the surface as the proton's relay, on amorphous SiO₂ with 4.1 OH per nm², at site 2", "sort": "cleavage of a back bond", "process": "chemical etching, by neutral molecules or atoms in a vacuum, with no ions, light or solvent", "equation": "(*O)₂Si(OH)₂ + HF(g) → (*O)SiF(OH)₂ + *OH", "notation": "A star marks an atom that is bound to the rest of the solid, a dot a dangling bond, and (g) one molecule or atom in the gas.", "surface": "amorphous SiO₂ with 4.1 OH per nm². The values are those of this slab's site 2 alone, and a glass's other sites can differ widely, even with the same formula.", "molecules": ["HF, hydrogen fluoride"], "series": [{"series": "A molecule breaks one of a surface atom's bonds (the proton's relay: a group of the surface; the surface: amorphous SiO₂ with 4.1 OH per nm²; the site: 2; the bond: to *O (a back bond); the atom's end groups: (OH)₂; the atom's bonds to the solid: 2)", "what_changes": "the etchant", "here": "HF"}, {"series": "A molecule breaks one of a surface atom's bonds (the etchant: HF; the surface: amorphous SiO₂ with 4.1 OH per nm²; the site: 2; the bond: to *O (a back bond); the atom's end groups: (OH)₂; the atom's bonds to the solid: 2)", "what_changes": "the proton's relay", "here": "a group of the surface"}, {"series": "A molecule breaks one of a surface atom's bonds (the etchant: HF; the proton's relay: a group of the surface; the surface: amorphous SiO₂ with 4.1 OH per nm²; the site: 2; the bond: to *O (a back bond); the atom's bonds to the solid: 2)", "what_changes": "the atom's end groups", "here": "(OH)₂"}, {"series": "A molecule breaks one of a surface atom's bonds (the etchant: HF; the proton's relay: a group of the surface; the atom's end groups: (OH)₂; the atom's bonds to the solid: 2; the kind of bond: one to the solid)", "what_changes": "the surface and its site", "here": "amorphous SiO₂ with 4.1 OH per nm²; site 2; (*O)₂Si(OH)₂; bond to *O (a back bond)"}], "method": {"slab": "The slab was cut from a glass that the learned potential PET-MAD-S 1.6 quenched from the melt, and that r²SCAN+rVV10 relaxed to zero stress. Its lower part is held, and the cut bonds there are capped with H or OH. That potential chose which silanols to condense, and annealed the top, and r²SCAN+rVV10 then chose among several forms. For this record DFT relaxed all but the 34 held atoms of the slab's 101 (Si₂₉H₁₂O₆₀), in a periodic cell of 12.05 by 12.04 Å at 91° (1.45 nm²) that is 25 Å high.", "dft": "Plane-wave PAW DFT, with a cutoff of 570 eV (around which the plane waves fade out), the Γ point alone, Gaussian smearing of 0.01 eV and a dipole correction. Each gas is one molecule in a box, at the same cutoff. Structures were converged on r²SCAN+rVV10's own forces, to 0.03 eV/Å unless a doubt says otherwise, by our optimiser, in which a learned potential only chooses the next point. Each energy is then a single point with a search for lower electronic states, magnetic ones included. The values in HSE06-D3(BJ), rev-vdW-DF2, RPBE and ωB97M-V are such single points on r²SCAN+rVV10's structures, and not those methods' own minima or saddles. RPBE has no dispersion term, so can put a state that dispersion binds, as it does a large adsorbed molecule, far too high.", "search": "Paths were searched with the potential PET-MAD (PET-MAD-S 1.6, learned from r²SCAN without spin), with D3(BJ) added. From 3 choices of reacting atoms it relaxed 199 poses with the bonds half made, tried to climb from 31 of them to saddles, and drove the bonds from 16 other starts, and found 7 paths, repeats included. 2 of the lowest paths were then tried in DFT. The record gives one that runs downhill from the gas if there is one, and otherwise the lowest, preferring those without side reactions. Each saddle has a negative curvature in DFT, and was followed down on both sides. A lower path, or another reaction altogether, may exist. Any barrier between the gas and the path's start wasn't searched for in DFT. Beside those counts, a second search from 36 new starts, with another learned potential, offered DFT one further path. The lowest product was also sought by a second search, from new starts. Paths were only sought at the bonds that have a relay nearby, but products at any of the site's like bonds. DFT also relaxed an adsorbed form that an earlier search had met on this surface, for this step or another. That gave the adsorbed complex.", "clusters": "A value “on a cluster” is the slab's in ωB97M-V, plus the named method's less ωB97M-V's on H11FO5Si3, which is cut from each structure around the reacting atoms, with H on its 7 cut bonds. A gas is its own cluster. Those runs are the DFT code's, all-electron and scalar-relativistic, with the functionals in x2c-TZVPPall with added diffuse functions, and with no counterpoise correction. CCSD(T) is on restricted Hartree–Fock orbitals, with a frozen core and frozen natural orbitals, in x2c-TZVPPall, and MP2 adds the step to x2c-QZVPPall with diffuse functions, without extrapolating. Whatever the cluster leaves out, such as most of a molecule's binding by dispersion, stays the hybrid's. As a test of the cut, the change from r²SCAN+rVV10 to ωB97M-V in the barrier differs by 0.08 eV between cluster and slab, or 3% of that value. The lowest product has a cluster of its own, around its reacting atoms and any other changed bonds, which is cut from the surface before the step too. No test of that cut is given.", "zero_point_terms": "They are harmonic, from the vibrations of 13 atoms at and around the reacting bonds, with all the others held.", "warnings": "The optimiser's points go through the program's interface for dynamics, which can warn of a trajectory's energy whenever the search jumps to an unrelated structure. A real change of electronic state at a given structure shows against its single point, and is then listed as a doubt."}, "known_errors": ["Where 17 saddles from the same search were set against experiments, mostly for small molecules on silicon and metals, r²SCAN+rVV10's energy from the gas was off by 0.38 eV on average (70% of their mean size), and too low in 16. Against seven measured activation energies of eliminations from silanes, halodisilanes and germanes in the gas, r²SCAN+rVV10 with zero-point terms was off by 0.18 eV on average (8%), and missed our mark on the changes between like reactions (0.28 eV off, or about 100% of their mean size). On those molecules ωB97M-V (7%) and CCSD(T) (5%) met our marks. The highest step of one atom's removal didn't predict the measured activation energies of eight whole etches of Si and SiO₂, and missed our mark. Three of those, all by halogens or their atoms, had a stage for which no path to a stable product was found, and the other five were off by 0.8 eV on average (about 80%).", "In a random 44 steps with a whole barrier, a harder search from another seed moved that by a mean 0.04 eV (3%), and lowered no highest saddle by over 0.05 eV, but in two it found only a barrier 0.3 or 0.5 eV (5 or 48%) higher. Of eight with a partial or stray path, it lowered one by 1.05 eV (75% of those barriers' mean). Of 11 with no barrier, it gave a saddle in one. ", "Energies are electronic ones, extrapolated to no smearing, with no zero-point, thermal or entropy terms and no spin–orbit coupling. They hold for this slab and coverage, and the slab's size wasn't varied for this case."], "doubts": ["This is one patch of 1.5 nm² of one glass, whose sites differ from each other and from other patches'. It has strained small rings, and hollows about 5 Å deep."], "reacting_bonds": {"mechanism_searched": "The reacting Si atom gains F, and the O atom from which it parts gains H. The proton goes by way of a neighbouring group of the surface, which takes it and gives up one of its own.", "site_and_mechanism": "by a relay", "bonds_to_form": ["Si72–F102", "O90–H103", "O70–H91"], "bonds_to_break": ["F102–H103", "O90–H91", "Si72–O70"]}, "outcome": "One saddle was found on the path.", "values": [{"quantity": "barrier", "definition": "The energy of the saddle less that of the adsorbed complex. The path itself starts 0.09 eV above the latter, and no barrier between those two was calculated.", "eV": {"r²SCAN+rVV10": 2.16, "CCSD(T) on a cluster": 2.26, "HSE06-D3(BJ)": 2.32, "rev-vdW-DF2": 2.08, "RPBE": 2.28, "ωB97M-V": 2.16}, "agreement": "The slab's 4 methods with dispersion span 0.24 eV, or 11% of r²SCAN+rVV10's value.", "zero_point_term_to_add_eV": {"r²SCAN+rVV10": -0.01}}, {"quantity": "saddle's energy from the gas", "definition": "The energy of the saddle less that of the reactants apart. It's negative where the saddle lies below the gas's level.", "eV": {"r²SCAN+rVV10": 1.38, "CCSD(T) on a cluster": 1.59, "HSE06-D3(BJ)": 1.58, "rev-vdW-DF2": 1.34, "RPBE": 1.82, "ωB97M-V": 1.46}, "agreement": "The slab's 4 methods with dispersion agree on the sign, and span 0.24 eV, or 17% of r²SCAN+rVV10's value. RPBE, without dispersion, has the same sign as r²SCAN+rVV10.", "zero_point_term_to_add_eV": {"r²SCAN+rVV10": 0.06}}, {"quantity": "reverse barrier", "definition": "The energy of the saddle less that of the path's end.", "eV": {"r²SCAN+rVV10": 2.0, "CCSD(T) on a cluster": 2.11, "HSE06-D3(BJ)": 2.08, "rev-vdW-DF2": 1.84, "RPBE": 2.01, "ωB97M-V": 2.02}, "agreement": "The slab's 4 methods with dispersion span 0.24 eV, or 12% of r²SCAN+rVV10's value.", "zero_point_term_to_add_eV": {"r²SCAN+rVV10": -0.02}}, {"quantity": "adsorption energy", "definition": "The energy of the adsorbed complex less that of the reactants apart. It's negative where the gas binds, before it reacts. Only places near the reacting sites were searched.", "eV": {"r²SCAN+rVV10": -0.78, "CCSD(T) on a cluster": -0.67, "HSE06-D3(BJ)": -0.74, "rev-vdW-DF2": -0.74, "RPBE": -0.47, "ωB97M-V": -0.7}, "agreement": "The slab's 4 methods with dispersion agree on the sign, and span 0.08 eV, or 10% of r²SCAN+rVV10's value. RPBE, without dispersion, has the same sign as r²SCAN+rVV10.", "zero_point_term_to_add_eV": {"r²SCAN+rVV10": 0.08}}, {"quantity": "reaction energy", "definition": "The energy of the path's end less that of the reactants apart. It's negative where the step releases energy. The product is the minimum in which this path ends, and may not be the lowest.", "eV": {"r²SCAN+rVV10": -0.61, "CCSD(T) on a cluster": -0.52, "HSE06-D3(BJ)": -0.5, "rev-vdW-DF2": -0.5, "RPBE": -0.19, "ωB97M-V": -0.56}, "agreement": "The slab's 4 methods with dispersion agree on the sign, and span 0.11 eV, or 18% of r²SCAN+rVV10's value. RPBE, without dispersion, has the same sign as r²SCAN+rVV10.", "zero_point_term_to_add_eV": {"r²SCAN+rVV10": 0.08}}, {"quantity": "reaction energy to the lowest product found", "definition": "The same equation's energy, to the lowest product of a separate search over sites and conformers, which a learned potential proposed and DFT relaxed. No path to that product was calculated. This case's series take this value. Its route or site: by a relay. In it O60 is bonded to H101 and Si46; Si72 is bonded to F102, O94, O96 and O70; O100 is bonded to H103 and Si79; H101 is bonded to O60; F102 is bonded to Si72; H103 is bonded to O100.", "eV": {"r²SCAN+rVV10": -0.82, "CCSD(T) on a cluster": -0.74, "HSE06-D3(BJ)": -0.73, "rev-vdW-DF2": -0.81, "RPBE": -0.78, "ωB97M-V": -0.76}, "agreement": "The slab's 4 methods with dispersion agree on the sign, and span 0.09 eV, or 11% of r²SCAN+rVV10's value. RPBE, without dispersion, has the same sign as r²SCAN+rVV10."}], "notes": ["No rate is given, since the barrier or the vibrations that were calculated don't support one."], "states": {"about": "All of these are r²SCAN+rVV10's, unless a key names another method. An atom's number is its place in the cell, and a bonded neighbour is any atom within about 1.3 times the sum of the covalent radii, which at a saddle can be a mere contact. Energies count from the surface before the step, with any arriving gas far away. An imaginary wavenumber is from DFT's curvature along a direction that the optimiser's model gave, so its size is a lower limit. Stiff vibrations are the harmonic ones above 1300 cm⁻¹, of the atoms around the reacting bonds alone. A slab's gap and edges are those of the whole thin slab at its k-points, surface states and underside included, so they aren't the material's own. Where a molecule has no bound empty level, its LUMO is a state of its box. The dipole is the whole cell's, and is positive where its positive end is on top.", "in_order": [{"state": "the surface before the step", "is": "a minimum", "lengths_Å": {"O70–H91": 3.65, "O90–H91": 0.96, "Si72–O70": 1.64}, "stiff_vibrations_per_cm": [3633, 3649, 3780], "bonded_neighbours_Å": {"O70": "Si79 1.60, Si72 1.64", "Si72": "O94 1.60, O96 1.63, O70 1.64, O60 1.64", "O90": "H91 0.96, Si69 1.63", "H91": "O90 0.96"}, "bader_charges_e": {"O70": -1.68, "Si72": 3.34, "O90": -1.45, "H91": 0.63}, "gap_eV": {"r²SCAN+rVV10": 6.22, "HSE06-D3(BJ)": 7.34}, "band_edges_from_the_vacuum_eV": {"r²SCAN+rVV10": {"highest_filled": -8.15, "lowest_empty": -1.93}, "HSE06-D3(BJ)": {"highest_filled": -9.09, "lowest_empty": -1.75}}, "dipole_e_Å": -0.49, "angles_deg": {"Si72–O70–Si79": 133}}, {"state": "the arriving gas", "is": "a molecule of HF", "lengths_Å": {"F102–H103": 0.92}, "stiff_vibrations_per_cm": [4095], "bonded_neighbours_Å": {"F102": "H103 0.92", "H103": "F102 0.92"}, "bader_charges_e": {"F102": -0.72, "H103": 0.72}, "homo_lumo_gap_eV": {"r²SCAN+rVV10": 9.73, "HSE06-D3(BJ)": 10.74}}, {"state": "the adsorbed complex", "is": "a minimum off the path, the lowest that was found with the gas whole, which may lie at another site", "energy_eV": -0.78, "lengths_Å": {"F102–H103": 0.97, "H103–O100": 1.54, "F102–H93": 1.74}, "stiff_vibrations_per_cm": [3136, 3483, 3670, 3773], "bonded_neighbours_Å": {"H93": "O92 0.97", "O100": "H101 0.98, Si79 1.64", "F102": "H103 0.97", "H103": "F102 0.97"}, "bader_charges_e": {"H93": 0.66, "O100": -1.47, "F102": -0.78, "H103": 0.74, "sum over the atoms from the gas": -0.04}, "gap_eV": {"r²SCAN+rVV10": 6.37, "HSE06-D3(BJ)": 7.52}, "dipole_e_Å": -0.45}, {"state": "the path's start", "is": "a minimum", "energy_eV": -0.69, "lengths_Å": {"Si72–F102": 3.57, "O90–H103": 1.59, "O70–H91": 4.01, "F102–H103": 0.96, "O90–H91": 0.97, "Si72–O70": 1.64}}, {"state": "the saddle", "is": "a saddle", "energy_eV": 1.38, "lengths_Å": {"Si72–F102": 1.62, "O90–H103": 1.01, "O70–H91": 2.88, "F102–H103": 1.57, "O90–H91": 0.98, "Si72–O70": 2.71}, "angles_deg": {"H103–F102–Si72": 147, "O70–Si72–F102": 71, "F102–H103–O90": 174, "H91–O90–H103": 105, "O90–H91–O70": 111, "Si72–O70–H91": 96}, "imaginary_wavenumber_per_cm": 60, "stiff_vibrations_per_cm": [1649, 2968, 3199, 3488, 3863], "bonded_neighbours_Å": {"O70": "Si79 1.55", "Si72": "O96 1.61, O94 1.63, O60 1.64, F102 1.62", "O90": "H91 0.98, H103 1.01, Si69 1.76", "H91": "O90 0.98", "F102": "Si72 1.62", "H103": "O90 1.01"}, "bader_charges_e": {"O70": -1.6, "Si72": 3.35, "O90": -1.39, "H91": 0.69, "F102": -0.86, "H103": 0.72, "sum over the atoms from the gas": -0.15}, "gap_eV": {"r²SCAN+rVV10": 4.31, "HSE06-D3(BJ)": 5.35}, "dipole_e_Å": -0.57}, {"state": "the path's end", "is": "a minimum", "energy_eV": -0.61, "lengths_Å": {"Si72–F102": 1.59, "O90–H103": 0.97, "O70–H91": 0.96, "F102–H103": 1.97, "O90–H91": 3.04, "Si72–O70": 3.05}, "stiff_vibrations_per_cm": [3488, 3749, 3815, 3835], "bonded_neighbours_Å": {"O70": "H91 0.96, Si79 1.61", "Si72": "F102 1.59, O94 1.61, O96 1.62, O60 1.63", "O90": "H103 0.97, Si69 1.61", "H91": "O70 0.96", "F102": "Si72 1.59", "H103": "O90 0.97"}, "bader_charges_e": {"O70": -1.44, "Si72": 3.35, "O90": -1.46, "H91": 0.63, "F102": -0.87, "H103": 0.64, "sum over the atoms from the gas": -0.23}, "gap_eV": {"r²SCAN+rVV10": 6.17, "HSE06-D3(BJ)": 7.3}, "dipole_e_Å": -0.49}]}, "structures": {"about": "Positions in Å of the reacting groups and the atoms that hold them, with the vacuum along +z. The minima and saddles are r²SCAN+rVV10's. The slab is periodic in its plane, so two bonded atoms may be printed a cell apart.", "the path's start": "O60 8.00 5.90 13.02; Si69 5.91 11.37 14.37; O70 9.69 6.77 14.88; Si72 8.58 5.62 14.50; Si79 11.28 6.51 14.88; O90 7.09 10.33 14.87; H91 7.92 10.34 14.38; O94 7.40 5.59 15.61; O96 9.32 4.17 14.51; F102 6.28 8.06 15.71; H103 6.63 8.90 15.40", "the saddle": "O60 7.79 5.96 13.11; Si69 5.92 11.26 14.35; O70 9.46 7.64 14.48; Si72 7.25 6.08 14.65; Si79 10.84 6.96 14.65; O90 7.19 10.10 14.77; H91 8.04 10.14 14.27; O94 5.75 5.46 14.68; O96 8.12 5.25 15.72; F102 6.88 7.58 15.17; H103 7.01 9.12 14.93", "the path's end": "O60 7.84 5.99 13.13; Si69 5.98 11.23 14.41; O70 9.68 7.59 14.63; Si72 7.12 5.93 14.59; Si79 11.09 6.80 14.75; O90 7.19 10.30 14.94; H91 9.66 8.54 14.76; O94 5.67 5.23 14.53; O96 8.06 5.17 15.67; F102 6.82 7.40 15.13; H103 7.04 9.35 14.94"}, "run_times": ["search for the lowest product with the learned potential PET-MAD and D3(BJ), 2 runs (103 atoms): 595 to 833 s each on 16 vCPUs (AMD EPYC).", "search for the step's paths with the learned potential PET-MAD and D3(BJ) (103 atoms): 8,186 s on 16 vCPUs (AMD EPYC).", "starts for a second search with the learned potential PET-MAD and D3(BJ) (103 atoms): 472 s on 8 vCPUs (Intel Xeon).", "searches for saddles and their ends with a learned potential, and not DFT (103 atoms): 107 s on one shared H100.", "single points on a second search's paths with the learned potential PET-MAD and D3(BJ) (103 atoms): 162 s on 4 vCPUs (AMD EPYC).", "r²SCAN+rVV10 relaxation, with the learned potential PET-MAD choosing the steps, 14 runs (101 to 103 atoms): 34 to 147 s each on 16 vCPUs (AMD EPYC, Intel Xeon).", "r²SCAN+rVV10 single point, with a search for lower electronic states, 17 runs (101 to 103 atoms): 38 to 192 s each on 16 vCPUs (AMD EPYC, Intel Xeon).", "r²SCAN+rVV10 relaxation of a molecule in the DFT code, with the learned potential PET-MAD choosing the steps (2 atoms): 11 s on 8 vCPUs (AMD EPYC).", "r²SCAN+rVV10 single point of a molecule in the DFT code, with a search for lower electronic states (2 atoms): 17 s on 8 vCPUs (AMD EPYC).", "r²SCAN+rVV10 search for saddles and their ends in the DFT code, with the learned potential PET-MAD choosing the steps (103 atoms): 620 s on 16 vCPUs (AMD EPYC).", "first guesses at the step's saddles with the learned potential PET-MAD and D3(BJ) (103 atoms): 415 s on 16 vCPUs (Intel Xeon).", "relaxations with a learned potential, and not DFT (103 atoms): 59 s on one shared H100.", "checks of the proposed structures with the learned potential PET-MAD and D3(BJ) (103 atoms): 22 s on 8 vCPUs (AMD EPYC).", "rev-vdW-DF2 single point, with a search for lower electronic states, 2 runs (101 to 103 atoms): 33 to 38 s each on 16 vCPUs (AMD EPYC).", "RPBE single point, with a search for lower electronic states, 2 runs (101 to 103 atoms): 27 to 33 s each on 16 vCPUs (AMD EPYC, Intel Xeon).", "HSE06-D3(BJ) single point, with a search for lower electronic states (103 atoms): 12 s on one H200.", "ωB97M-V single point, with a search for lower electronic states (103 atoms): 21 s on one H200.", "rev-vdW-DF2 single point of a molecule in the DFT code, with a search for lower electronic states (2 atoms): 9 s on 8 vCPUs (AMD EPYC).", "RPBE single point of a molecule in the DFT code, with a search for lower electronic states (2 atoms): 6 s on 8 vCPUs (AMD EPYC).", "HSE06-D3(BJ) single point of a molecule in the DFT code, with a search for lower electronic states (2 atoms): 12 s on 8 vCPUs (AMD EPYC).", "ωB97M-V single point of a molecule in the DFT code, with a search for lower electronic states (2 atoms): 30 s on 8 vCPUs (AMD EPYC).", "HSE06-D3(BJ) single point, with a search for lower electronic states (101 atoms): 164 s on 16 vCPUs (AMD EPYC).", "ωB97M-V single point, with a search for lower electronic states (101 atoms): 512 s on 16 vCPUs (AMD EPYC).", "rev-vdW-DF2 single points on 3 structures in the DFT code, with a search for lower electronic states (103 atoms): 89 s on 16 vCPUs (AMD EPYC).", "RPBE single points on 3 structures in the DFT code, with a search for lower electronic states (103 atoms): 105 s on 16 vCPUs (AMD EPYC).", "HSE06-D3(BJ) single points on 3 structures in the DFT code, with a search for lower electronic states (103 atoms): 46 s on one H100.", "ωB97M-V single points on 3 structures in the DFT code, with a search for lower electronic states (103 atoms): 67 s on one H100.", "r²SCAN+rVV10 force constants by finite differences in the DFT code, 4 runs (101 to 103 atoms): 453 to 971 s each on 16 vCPUs (AMD EPYC, Intel Xeon).", "r²SCAN+rVV10 force constants by finite differences in the DFT code (2 atoms): 25 s on 8 vCPUs (AMD EPYC).", "single points of a molecule or a capped cluster in HSE06-D3(BJ), ωB97M-V, r²SCAN+rVV10, in a triple-zeta basis, in the DFT code, 7 runs (2 to 20 atoms): 3 to 21 s each on 8 vCPUs (AMD EPYC, AMD EPYC 9755).", "CCSD(T) of a molecule or a capped cluster in a triple-zeta basis, with MP2 in a quadruple-zeta one, in the DFT code, 6 runs (16 to 20 atoms): 54 to 134 s each on 16 vCPUs (AMD EPYC, AMD EPYC 9755, Intel Xeon).", "CCSD(T) of a molecule or a capped cluster in a triple-zeta basis, with MP2 in a quadruple-zeta one, in the DFT code (2 atoms): 4 s on 8 vCPUs (AMD EPYC)."]}